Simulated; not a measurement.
{"formula": "Sr2MgTaO6", "space_group": "Fm-3m", "property": "orbital make-up of the electronic states", "method": {"name": "r²SCAN, with Löwdin's projections of the states", "program": "our DFT code", "known_error": "In our tests on 61 crystals, our DFT code and VASP agreed within 0.05 eV on a centre and 1 point on a share nine times in ten, but another choice of orbitals often changes a share by 10 to 60% of itself, and typically moves a centre by 0.1 eV, or by 0.3 for an early metal's d and 0.7 for a metal's p."}, "notes": ["Our DFT code projects the states on free atoms' orbitals, made orthogonal by Löwdin's method, and our own script averages over energy, so counts and shares are approximate.", "A shell's centre is the mean energy of the middle 80% of its filled states, over all its element's atoms, and its marks are the means around their 10% and 90% points. Its count includes its share of the bonds, so a formally empty shell has one too.", "What a shell has below the lowest energy that is counted, as in the 2s bands of N, O and F, is left out, so its count can be short.", "Energies are from the Fermi level, and states are counted down to −12 eV. A shell may have gaps between its marks, so its centre is a mean and needn't be a level. Weight in a distant band can pull a mark far out, and the centre too.", "Densities of states are of both spins, and are converged to about 5%, except beside narrow peaks and in dips. Those at the Fermi level are averaged over about 0.1 eV, so beside a steep edge they take in its tail.", "The rest of the states lies in shells that aren't named, such as most elements' outer s, or in no orbital, as between the atoms. Most metals' empty p shells aren't projected on, so their neighbours' counts and shares take in part of that weight.", "The empty d shell of Sr is projected on for the shares, and not for the counts.", "The d shell of Sr is wide enough to take in part of the neighbours' states, so its weight at the Fermi level can be too high.", "These states are calculated without spin–orbit coupling, which would split Ta 5d.", "The remaining notes are on the crystal's structure and ground state.", "r²SCAN can give a metal moments that are too large, or that the real one lacks, and can choose the wrong order."], "caution": "The crystal's structure or ground state is in some doubt; see the notes after the results.", "structure": {"cell": {"a": 8.006}, "sites": [["Sr", "8c", 0.25, 0.25, 0.25], ["Mg", "4a", 0, 0, 0], ["Ta", "4b", 0.5, 0.5, 0.5], ["O", "24e", 0.2538, 0, 0]], "relaxed_in": "r²SCAN", "starting_structure": "a calculated one from the Alexandria database"}, "values": {"filled_shells": {"Ta 5d": {"electrons_per_atom": 2.4, "centre_eV": -3.42, "lower_mark_eV": -4.2, "upper_mark_eV": -2.5}, "O 2p": {"electrons_per_atom": 5.1, "centre_eV": -1.89, "lower_mark_eV": -3.8, "upper_mark_eV": -0.4}}, "states_at_the_fermi_level_per_eV_per_atom": 0.33, "mean_states_per_eV_per_atom_in_ranges_from_the_fermi_level": {"−1.5 to 0 eV": 0.92, "−0.3 to 0 eV": 0.69, "0 to 0.3 eV": 0.27, "0 to 1.5 eV": 0.067}, "shares_at_the_fermi_level_percent": {"O 2p": 96, "Sr 4d": 2, "the rest": 1}, "states_at_the_fermi_level_per_eV_per_atom_of_its_element": {"Sr 4d": 0.033, "Ta 5d": 0.007, "O 2p": 0.53}}, "ground_state": {"method": "r²SCAN", "program": "our DFT code", "energy_above_hull_meV_per_atom": 87, "magnetic_order": "ferromagnetic"}, "notes_on_the_results": {"notes": ["Within 1.5 eV of the Fermi level the density of states, per eV and atom and averaged over about 0.1 eV, is highest (1.25) at −0.65 eV. It stays above half of that from −2.12 to −0.12 eV, which reaches beyond those 1.5 eV. Within 1.5 eV of the Fermi level it is lowest (0.000) at the upper end of that range.", "The remaining notes are on the crystal's structure and ground state.", "The crystal's carriers and moments are those of holes in its anions' p bands. A functional without exact exchange spreads such holes too far, and so can a hybrid on the same symmetric structure. A real crystal would probably trap them, on single anions or in bonds between two, and not be a magnetic metal."]}, "run_times": {"this_property": ["Our DFT code, r²SCAN single point with density of states, 2 runs (10 atoms, 8×8×8 k-mesh, 14×14×14 k-mesh for the density of states, spin-polarised): 18 to 19 s each on 16 vCPUs (AMD EPYC).", "Of these, the runs added for the analysis of the shells (methods run: r²SCAN) used 5.1 vCPU-minutes.", "Of these, the runs added for the analysis of the Fermi level (methods run: r²SCAN) used 4.8 vCPU-minutes.", "A calculation may also rest on runs that weren't added for it."]}}